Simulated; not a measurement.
{"formula": "Y6MgCu2", "space_group": "Immm", "property": "orbital make-up of the electronic states", "method": {"name": "r²SCAN, with Löwdin's projections of the states", "program": "our DFT code", "known_error": "In our tests on 61 crystals, our DFT code and VASP agreed within 0.05 eV on a centre and 1 point on a share nine times in ten, but another choice of orbitals often changes a share by 10 to 60% of itself, and typically moves a centre by 0.1 eV, or by 0.3 for an early metal's d and 0.7 for a metal's p."}, "notes": ["Our DFT code projects the states on free atoms' orbitals, made orthogonal by Löwdin's method, and our own script averages over energy, so counts and shares are approximate.", "A shell's centre is the mean energy of the middle 80% of its filled states, over all its element's atoms, and its marks are the means around their 10% and 90% points. Its count includes its share of the bonds, so a formally empty shell has one too.", "Energies are from the Fermi level, and states are counted down to −12 eV, or −17 for Y 4d. A shell may have gaps between its marks, so its centre is a mean and needn't be a level. Weight in a distant band can pull a mark far out, and the centre too.", "Densities of states are of both spins, and are converged to about 5%, except beside narrow peaks and in dips. Those at the Fermi level are averaged over about 0.1 eV, so beside a steep edge they take in its tail.", "The rest of the states lies in shells that aren't named, such as most elements' outer s, or in no orbital, as between the atoms. Most metals' empty p shells aren't projected on, so their neighbours' counts and shares take in part of that weight.", "The d shell of Y is wide enough to take in part of the neighbours' states, so its weight in the filled states and at the Fermi level can be too high."], "caution": "The crystal's structure or ground state is in some doubt; see the notes after the results.", "structure": {"cell": {"a": 9.522, "b": 9.875, "c": 10.33}, "sites": [["Y", "8l", 0, 0.1989, 0.2353], ["Y", "8m", 0.3048, 0, 0.3212], ["Y", "8n", 0.2886, 0.1836, 0], ["Mg", "2a", 0, 0, 0], ["Mg", "2c", 0.5, 0.5, 0], ["Cu", "4g", 0, 0.3516, 0], ["Cu", "4j", 0.5, 0, 0.119]], "relaxed_in": "r²SCAN", "starting_structure": "a calculated one from the Alexandria database"}, "values": {"filled_shells": {"Y 4d": {"electrons_per_atom": 2.1, "centre_eV": -1.15, "lower_mark_eV": -3.3, "upper_mark_eV": -0.2}, "Cu 3d": {"electrons_per_atom": 9.7, "centre_eV": -3.37, "lower_mark_eV": -3.8, "upper_mark_eV": -2.9}}, "states_at_the_fermi_level_per_eV_per_atom": 0.84, "mean_states_per_eV_per_atom_in_ranges_from_the_fermi_level": {"−1.5 to 0 eV": 0.86, "−0.3 to 0 eV": 1.21, "0 to 0.3 eV": 0.82, "0 to 1.5 eV": 1.14}, "shares_at_the_fermi_level_percent": {"Y 4d": 73, "Cu 3d": 2, "the rest": 25}, "states_at_the_fermi_level_per_eV_per_atom_of_its_element": {"Y 4d": 0.92, "Cu 3d": 0.075}}, "ground_state": {"method": "r²SCAN", "program": "our DFT code", "energy_above_hull_meV_per_atom": 23, "magnetic_order": "ferromagnetic", "kind_of_order_is_decided_in_this_method": false}, "notes_on_the_results": {"notes": ["Within 1.5 eV of the Fermi level the density of states, per eV and atom and averaged over about 0.1 eV, is highest (1.52) at +0.85 eV. Within 1.5 eV of the Fermi level it is lowest (0.51) at the lower end of that range.", "The remaining notes are on the crystal's structure and ground state.", "The magnetic order is undecided, since the lowest states are too close to rank with confidence. DFT often gives a metal weak moments that the real one lacks, so this one's may not be real."]}, "run_times": {"this_property": ["Our DFT code, r²SCAN single point with density of states (18 atoms, 5×5×5 k-mesh, 10×10×10 k-mesh for the density of states, spin-polarised): 2.9 min on 16 vCPUs (AMD EPYC)."]}}